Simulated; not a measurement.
{"formula": "Rb2AgPbBr5", "space_group": "Cmc2_1", "property": "Bader charges", "method": {"name": "r²SCAN+rVV10, with Bader's analysis of the density", "program": "our DFT code", "known_error": "In our tests on over 100 crystals, our DFT code's and VASP's mean charges of an element differed by 0.01 e in the median, and by about 0.3 e at most, in perchlorates, where our DFT code's match a calculation with all the electrons."}, "notes": ["Sites are numbered by element in the order of the structure's list, and are given only where an element's atoms differ by 0.05 e or more.", "A Bader charge is not an oxidation state: in a salt it's usually smaller, and in an alloy it also counts how the atoms share the space.", "Our own script averages the atoms' charges, and gives any maximum of the density on a bond between two like atoms of a non-metal or metalloid to those atoms.", "The values leave out spin–orbit coupling.", "The remaining notes are on the crystal's structure and ground state.", "r²SCAN+rVV10 puts Cu's and Ag's filled d levels too high, so such a compound's gap is typically 1 to 2 eV too narrow, and can close.", "With spin–orbit coupling a gap in r²SCAN+rVV10 is usually too narrow, so it needn't be nearer the real one than the gap without."], "caution": "The crystal's structure or ground state is in some doubt; see the notes after the results.", "values": {"mean_charges_e": {"Rb": 0.84, "Ag": 0.46, "Pb": 1.19, "Br": -0.67}, "charges_of_unlike_sites_e": {"Br1": -0.57, "Br2": -0.68, "Br3": -0.69, "Br4": -0.71, "Br5": -0.69}, "mean_basin_volumes_Å3": {"Rb": 27.7, "Ag": 24.0, "Pb": 25.6, "Br": 38.9}}, "structure": {"cell": {"a": 4.517, "b": 19.22, "c": 13.809}, "sites": [["Rb", "4a", 0, 0.1112, 0], ["Rb", "4a", 0, 0.1272, 0.3815], ["Ag", "4a", 0, 0.4866, 0.2284], ["Pb", "4a", 0, 0.2048, 0.6827], ["Br", "4a", 0, 0.0494, 0.6388], ["Br", "4a", 0, 0.2886, 0.035], ["Br", "4a", 0, 0.3054, 0.331], ["Br", "4a", 0, 0.3612, 0.6882], ["Br", "4a", 0, 0.4978, 0.9162]], "relaxed_in": "r²SCAN+rVV10", "starting_structure": "a calculated one from the Alexandria database"}, "ground_state": {"method": "r²SCAN+rVV10", "program": "our DFT code", "energy_above_hull_meV_per_atom": 5, "magnetic_order": "none"}, "notes_on_the_results": {"notes": ["The remaining notes are on the crystal's structure and ground state.", "The crystal's relaxation moved far from the starting structure."]}, "run_times": {"this_property": ["Our DFT code, r²SCAN+rVV10 single point with Bader charges (18 atoms, 80 k-points): 27 s on 16 vCPUs (Intel Xeon)."]}}